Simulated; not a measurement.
{"formula": "CaEu2(BO3)2", "space_group": "C2/m", "property": "magnetocrystalline anisotropy and orbital moments", "method": {"name": "r²SCAN with spin–orbit coupling, by second variation with a local stand-in for r²SCAN's exchange–correlation kernel in the spins' response", "program": "dft", "known_error": "On insulators of Gd and Eu in our tests, the results that passed our checks missed the measured anisotropy by up to 0.4 meV for each such atom."}, "notes": ["The finest k-mesh has 800 points, with 84 empty bands and a smearing of 0.05 eV.", "The remaining notes are on the crystal's structure and ground state.", "r²SCAN can make the volume of a compound of divalent Eu 5% too small.", "r²SCAN puts europium's filled 4f states too high, so the real gap may be much wider than r²SCAN's.", "r²SCAN can choose the wrong magnetic order, or give one to a crystal that really has none."], "caution": "Some of these results are doubtful; see the notes after them.", "structure": {"cell": {"a": 9.27, "b": 5.271, "c": 6.434, "beta": 119.54}, "sites": [["Ca", "2a", 0, 0, 0], ["Eu", "4i", 0.2048, 0, 0.6818], ["B", "4i", 0.4524, 0, 0.2525], ["O", "4i", 0.2831, 0, 0.1489], ["O", "8j", 0.0409, 0.2747, 0.3017]], "relaxed_in": "r²SCAN", "starting_structure": "a calculated one, made by putting other elements into a structure from the Materials Project or the Crystallography Open Database and relaxing it with the learned potential PET-OMat"}, "values": {"anisotropy_constant_MJ_per_m3": null}, "ground_state": {"method": "r²SCAN", "program": "dft", "energy_above_hull_meV_per_atom": 18, "magnetic_order": "ferromagnetic"}, "notes_on_the_results": {"notes": ["None of the figures below is given as a value, since it is an oxide, a chalcogenide or a halide of Eu with under 0.5 eV of gap in r²SCAN, which is often false, as semilocal functionals put Eu's filled f levels too high, and then spoils the anisotropy.", "Spin–orbit coupling is added to the collinear state by second variation. In r²SCAN the spin moments within atomic spheres are Eu 6.78 μB. The net spin moment gives μ₀M = 1.19 T. Without spin–orbit coupling, and on a rough k-mesh, the gap is about 0.2 eV.", "The easiest direction comes out as b. Spins along [−0.21 0 1] cost 1.49 meV per magnetic atom more, and along [101], the hardest, 2.29. The barrier between the first two is K = 3.49 MJ/m³, to within about 0.07 from the k-points and their smearing.", "Orbital moments within atomic spheres, in second variation, with the spins along b and then along [−0.21 0 1], and positive where parallel to the atom's spin: Eu −0.058 and −0.034 μB.", "Nor is the anisotropy settled, since in the self-consistent runs with spin–orbit coupling it has next to no gap.", "The remaining notes are on the crystal's structure and ground state.", "Going by its formulas, the lowest mixture of competing phases holds more trivalent Eu than the crystal does. r²SCAN binds that ion too weakly, and so puts the crystal too low against that mixture."]}, "run_times": {"this_property": ["r²SCAN single point with force-theorem magnetic anisotropy (11 atoms, 100 k-points, spin-polarised): 2.4 min on 4 vCPUs (Intel Xeon).", "r²SCAN single point with force-theorem magnetic anisotropy (11 atoms, 100 k-points, 800-point k-mesh for the non-self-consistent bands, spin-polarised): 82 s on 16 vCPUs (Intel Xeon).", "pymatgen, Ewald sums of magnetic dipoles: 2 s on 4 vCPUs (AMD EPYC).", "r²SCAN+SOC single point (11 atoms, 800 k-points): 2.3 min on 16 vCPUs (AMD EPYC).", "Together these used 68 vCPU-minutes."]}}